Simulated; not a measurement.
{"formula": "WRhPt4", "space_group": "Pmmm", "property": "electric field gradients and quadrupole couplings", "method": {"name": "r²SCAN", "program": "dft", "known_error": "These runs use the DFT code's usual PAW data, as the ground state did."}, "notes": ["The gradients are for atoms at rest. Vzz is the tensor's principal value of largest size. A site's number counts its element's sites in the structure's order.", "Spin–orbit coupling is left out, which can move the gradients at and beside W and Pt. In our tests it moved some heavy elements' by next to nothing, and Bi's in Bi₂Se₃ by over half.", "The gradients are those of the magnetic state, whose order, uneven filling of the orbitals or slight distortion can give a site a gradient or an asymmetry that the structure's symmetry forbids. Where it makes a site's atoms differ, the largest is given.", "The remaining notes are on the crystal's structure and ground state.", "A non-collinear magnetic order, of which none was calculated, may be lower.", "The magnetic orders were compared without spin–orbit coupling, which is strong on Rh, and can change which is lowest.", "r²SCAN can give a metal moments that are too large, or that the real one lacks, and can choose the wrong order."], "caution": "Some of these results are doubtful; see the notes after them.", "structure": {"cell": {"a": 2.765, "b": 3.952, "c": 8.256}, "sites": [["W", "1a", 0, 0, 0], ["Rh", "1h", 0.5, 0.5, 0.5], ["Pt", "2q", 0, 0, 0.3323], ["Pt", "2t", 0.5, 0.5, 0.1624]], "relaxed_in": "r²SCAN", "starting_structure": "a calculated one from the Alexandria database"}, "values": {"sites": {"W": {"Vzz_1e21_V_per_m2": 6.84, "asymmetry": 0.62}, "Rh": {"Vzz_1e21_V_per_m2": -2.1, "asymmetry": 0.09}, "Pt1": {"Vzz_1e21_V_per_m2": 7.76, "asymmetry": 0.11, "Vzz_axis": "along c (along its bonds to Pt and W)"}, "Pt2": {"Vzz_1e21_V_per_m2": 2.61, "asymmetry": 0.3, "Vzz_axis": "along b"}}}, "ground_state": {"method": "r²SCAN", "program": "dft", "energy_above_hull_meV_per_atom": 63, "magnetic_order": "ferromagnetic", "kind_of_order_is_decided_in_this_method": false}, "notes_on_the_results": {"notes": ["By Löwdin's projections in the DFT code, Pt1's d orbitals hold 8.95 electrons, and dxy + dx²−y² − (dxz + dyz)/2 − dz² is +0.07, with z along the axis of Vzz; Pt2's d orbitals hold 8.86 electrons, and dxy + dx²−y² − (dxz + dyz)/2 − dz² is +0.06, with z along the axis of Vzz. These counts move charge from anions to cations, so they compare only between sites with like neighbours, and to about 0.03 electron. A positive imbalance makes Vzz more positive, but uneven p orbitals, which aren't counted, often outweigh it.", "The gradient at Pt1 and Pt2 is what is left of large parts that cancel.", "At W and Rh, a coarser mesh of k-points may change the gradient by up to a quarter, or by 0.04 × 10²¹ V/m² where it is small.", "We haven't compared a gradient at W, Pt1 and Pt2 with measurement, so the known error doesn't cover it.", "The remaining notes are on the crystal's structure and ground state.", "The magnetic order is undecided, since the lowest states are too close to rank with confidence."]}, "run_times": {"this_property": ["r²SCAN single point with electric field gradients (6 atoms, 4,116 k-points, spin-polarised): 97 s on 16 vCPUs (Intel Xeon).", "r²SCAN single point with electric field gradients on a coarser k-mesh as a check (6 atoms, 2,040 k-points, spin-polarised): 3.4 min on 4 vCPUs (Intel Xeon).", "r²SCAN single point (6 atoms, 936 k-points, spin-polarised): 84 s on 4 vCPUs (AMD EPYC).", "Together these used 45 vCPU-minutes."]}}